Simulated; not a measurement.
{"formula": "K3Tb3PaS8", "space_group": "R-3m", "property": "effective masses", "method": {"name": "r²SCAN+rVV10 without spin–orbit coupling or phonons, as the bare bands' conductivity masses, averaged over each edge's carriers at 300 K", "program": "Our DFT code and BoltzTraP2 26.3.1", "known_error": "We have no test on magnets or on bands as narrow as its holes', whose masses depend strongly on the functional, and whose real carriers often hop as small polarons."}, "notes": ["A carrier's mass is the harmonic mean over directions.", "The distance to the next band is the least at one k-point, among the states within 0.1 eV of the edge.", "A density-of-states mass is that of one band with both spins which would hold as many carriers.", "Real 4f levels, which are left out, can lie within the gap, and then take the place of a band edge.", "The moments are held in their order, which a real crystal may have lost at 300 K. Another order, even of nearly the same energy, can halve or double a heavy mass.", "Values are capped at 50 mₑ. A heavier mass is only rough, and the interpolation's noise can make it far too light.", "In reality an actinide's 5f bands are much changed by spin–orbit coupling and by correlation, which are left out, so the figures for any edge that is made of them are only a rough guide.", "The remaining notes are on the crystal's structure and ground state.", "Few compounds of Pa have been made, so a missing competing phase is likelier than usual.", "Tb is calculated as trivalent, with its 4f electrons held in the core, so their moment and levels are left out. Its PAW file is pslibrary's, regenerated with an added f projector that was set by agreement with VASP.", "A partly filled 5f shell has several states in r²SCAN, and a calculation can end in one that is up to 0.1 eV per atom above the lowest, with another gap and another ranking of the magnetic orders.", "r²SCAN puts the filled 5f levels of protactinium too high and the empty ones too low, so the real gap may be much wider than r²SCAN's.", "The ground state's values with spin–orbit coupling are our DFT code's without it, plus the changes that VASP finds in r²SCAN, since our DFT code can't add it with our PAW files that hold 4f electrons in the core.", "r²SCAN+rVV10 can choose the wrong magnetic order, or give one to a crystal that really has none."], "caution": "Some of these results are doubtful; see the notes after them.", "values": {"electron_mass_mₑ": 0.85, "electron_masses_by_direction_mₑ": {"in the ab plane": 0.83, "along c": 0.91}, "electron_density_of_states_mass_mₑ": 0.5, "effective_density_of_conduction_states_at_300_K_per_cm3": 9e+18, "conduction_bottom_at": "Γ", "distance_to_the_next_conduction_band_of_its_spin_eV": 0.14, "distance_to_the_conduction_bottom_of_the_other_spin_eV": 0.09, "hole_mass_mₑ": "over 50", "hole_masses_by_direction_mₑ": {"in the ab plane": 44, "along c": "over 50"}, "hole_density_of_states_mass_mₑ": 10, "effective_density_of_valence_states_at_300_K_per_cm3": 8e+20, "valence_top_at": "Γ", "distance_to_the_next_valence_band_of_its_spin_eV": 2.31, "distance_to_the_valence_top_of_the_other_spin_eV": 2.27}, "structure": {"cell": {"a": 8.063, "c": 22.035}, "sites": [["K", "9d", 0.5, 0, 0.5], ["Tb", "9e", 0.5, 0, 0], ["Pa", "3a", 0, 0, 0], ["S", "6c", 0, 0, 0.2656], ["S", "18h", 0.1654, 0.8346, 0.0669]], "relaxed_in": "r²SCAN+rVV10", "starting_structure": "a calculated one from the Alexandria database"}, "ground_state": {"method": "r²SCAN+rVV10", "program": "our DFT code", "energy_above_hull_meV_per_atom": 21, "magnetic_order_without_4f_moments": "ferromagnetic", "kind_of_order_is_decided_in_this_method": false}, "notes_on_the_results": {"notes": ["Holes, whose edge lies at Γ: 44.5 mₑ in the ab plane and 410 along c, with a harmonic mean of 63. Their density-of-states mass, that of one band with both spins which would hold as many carriers as all their valleys do, is 10.0 mₑ. At the edge's own wavevector, the next band of its spin lies 2.31 eV lower. Among the states within 0.1 eV of the edge, that vertical distance is no smaller. The other spin's edge lies about 2.27 eV lower.", "The gap of these bands, 0.48 eV, is well under HSE06's, 1.77, so their edges may be other states than the real ones, or have other shapes.", "The remaining notes are on the crystal's structure and ground state.", "The ground state's moments on protactinium are the spins alone, without the orbital moments that spin–orbit coupling brings. The real moments on protactinium, and their order, may be quite different, or they may vanish.", "The magnetic order is undecided, since the lowest states are too close to rank with confidence. The spins lie 8.1 Å or more apart and hardly couple, so they would be paramagnetic at all but the lowest temperatures.", "The gap depends on the order: in r²SCAN+rVV10 and on the same k-points, another state, with opposed spins and no net moment, has a gap that is 0.06 eV wider.", "The ground state's band edges weren't searched for again with spin–orbit coupling, so its gap with that may be too wide."]}, "run_times": {"this_property": ["Our DFT code, r²SCAN+rVV10 single point with band energies, 5 runs (15 atoms, 128 k-points, spin-polarised): from 27 s (bands at 41 k-points) to 94 s (bands at 73 k-points) on 16 vCPUs, summing to 5.1 min.", "BoltzTraP2, band interpolation and Boltzmann transport (15 atoms, 7 bands, 109 irreducible k-points): 4 s on 4 vCPUs (AMD EPYC).", "Together these used 82 vCPU-minutes."]}}